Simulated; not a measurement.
{"formula": "SrIn2As2", "space_group": "P6_3/mmc", "property": "the elastic constants, and the bulk, shear and Young's moduli", "method": {"name": "small strains, starting from the crystal as relaxed in rVV10", "program": "VASP 6.6.1", "run_in": "rVV10", "as_run": ["VASP strained the relaxed crystal, in rVV10."], "in_general": "The cell is strained slightly along each independent direction, its atoms are relaxed, and the elastic constants are read from the stresses, in the ground state's own method and magnetic order. The moduli are Hill's means for a dense polycrystal at 0 K. They say how a perfect crystal gives at first, and nothing of when it yields or breaks. Our DFT code, VASP or ABINIT gives the forces and stresses, and our own scripts fit the constants to them. Outside our DFT code they also relax the atoms, and they correct VASP's stress for its cutoff."}, "notes": ["VASP strained the relaxed crystal, in rVV10."], "values": {"bulk_modulus_in_GPa": 43, "shear_modulus_in_GPa": 27, "Young's_modulus_in_GPa": 66}, "structure": {"cell": {"a": 4.326, "c": 18.349}, "sites": [["Sr", "2a", 0, 0, 0], ["In", "4f", "1/3", "2/3", 0.1726], ["As", "4f", "1/3", "2/3", 0.6074]], "relaxed_in": "rVV10", "starting_structure": "a calculated one from the Materials Project"}, "notes_on_the_results": {"notes": ["Elastic constants in GPa (atoms relaxed under strains of about 1%, x along a and y in the plane of a and b): C₁₁ = 80.6, C₁₂ = 23.2, C₁₃ = 24.6, C₃₃ = 79.3, C₄₄ = 24.4.", "A polycrystal, by Hill's mean: bulk modulus 42.8 GPa, shear modulus 26.7 GPa, Young's modulus 66.2 GPa, Poisson's ratio 0.24."]}, "run_times": {"this_calculation": ["The learned potential PET-OMat, finite-difference Hessian to precondition DFT's relaxation, 5 runs (10 atoms): 10 to 15 s each on 4 vCPUs, summing to 65 s.", "VASP, rVV10 relaxation in a fixed cell for the elastic constants, 5 runs (10 atoms, 676 k-points): from 11 min (2 steps) to 45 min (4 steps) on 16 vCPUs (AMD EPYC), summing to 2.0 h.", "VASP, rVV10 single point for the elastic constants (10 atoms, 676 k-points): 5.1 min on 16 vCPUs (AMD EPYC).", "Together these used 34 vCPU-hours."]}}